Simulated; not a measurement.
{"formula": "CuAlO2", "space_group": "R-3m", "property": "point defect", "of": {"defect": "F on O's site"}, "method": {"name": "HSE06 supercell at one k-point, with the atoms held where r²SCAN left them after a search in PBEsol, and corrected for its size", "program": "VASP 6.6.1, with our DFT code for the band gap and the permittivities, and pydefect 0.10.1 for the correction", "known_error": "Twenty donors' levels were 0.13 eV from measured ones on average, but the eight deeper than 0.1 eV were 0.3 off and the worst 1.2."}, "notes": ["Charges from +1 to −1 were calculated, in a supercell of 80 atoms whose images lie 9.9 Å apart. There, at one mean-value k-point, away from Γ, VASP relaxed nine defect structures with PBEsol, and then, with r²SCAN, the best at each charge that the defect held. A relaxation stops, often at its first step in the second functional, once it is predicted to gain under 4 meV more in the first or 8 meV in the second, and that gain is counted. One that runs out of steps may have up to 50 meV left. The size correction (after Kumagai and Oba) uses a static permittivity of 6.7 to 10.2 by axis.", "Only the nearest neighbours are listed, so longer bonds may be left out.", "The remaining notes are on the crystal's structure and ground state.", "r²SCAN puts Cu's and Ag's filled d levels too high, so such a compound's gap is typically 0.8 to 1.5 eV too narrow, and can close."], "caution": "Some of these results are doubtful; see the notes after them.", "structure": {"cell": {"a": 2.845, "c": 16.943}, "sites": [["Cu", "3a", 0, 0, 0], ["Al", "3b", 0, 0, 0.5], ["O", "6c", 0, 0, 0.1098]], "relaxed_in": "r²SCAN", "starting_structure": "a calculated one from the Materials Project"}, "values": {"host_band_gap_eV": 3.48, "stable_charges": [1, 0, -1], "transition_levels": [{"charges": "+1/0", "above_valence_band_eV": 2.79, "below_conduction_band_eV": 0.7}, {"charges": "0/-1", "above_valence_band_eV": 3.35, "below_conduction_band_eV": 0.13}]}, "ground_state": {"method": "r²SCAN", "program": "our DFT code", "energy_above_hull_meV_per_atom": 0, "magnetic_order": "none"}, "notes_on_the_results": {"notes": ["VASP then ran HSE06 on four of the defect's structures and on the perfect cell, with the atoms held. Those are the states that were stable in r²SCAN or might become so, and the hybrid hasn't tested any other charge. The valence-band top is the perfect cell's highest level, moved by r²SCAN's step from its k-point to the true top, and the gap of 3.5 eV is HSE06's by our DFT code.", "As the Fermi level rises through the gap, the defect's charge goes from +1 to 0, then −1. (+1/0) lies 2.79 eV above the valence-band top and 0.70 eV below the conduction-band bottom. (0/−1) lies 3.35 eV above the valence-band top and 0.13 eV below the conduction-band bottom.", "Counting from the valence-band top, the study from r²SCAN's energies, in the same gap, has (+1/0) at 2.68 eV; (0/−1) unsettled at 3.36 eV. That study's energy at a charge of 0 isn't plain r²SCAN's, whose self-interaction tends to spread a carrier. The trapped electron's energy is taken from its orbital, as calculated in the same structure without that carrier. Not all of that study's levels are settled.", "At a charge of +1, it has 1 Cu at 1.94 Å and 3 Al at 2.04 Å, where O had 1 Cu at 1.86 Å and 3 Al at 1.90 Å. At a charge of 0, with one unpaired electron and 40% of the atoms' spin on one Cu, it has 3 Al at 1.96 Å and 1 Cu at 2.12 Å, where O had 1 Cu at 1.86 Å and 3 Al at 1.90 Å. At a charge of −1, it has 3 Al at 1.93 Å and 1 Cu at 2.22 Å, where O had 1 Cu at 1.86 Å and 3 Al at 1.90 Å.", "At a charge of −1, HSE06 leaves a force of 0.8 eV/Å, net of any in the perfect cell, on an atom, so that state might gain up to some tenths of an eV by relaxing. With self-interaction taken out, the study in r²SCAN traps an electron 0.81 eV from the conduction-band bottom, at a charge of 0. Methods can differ by half an eV or more on such a carrier, even on one structure.", "HSE06 often makes so wide a gap too narrow, by a few tenths of an eV or, in the widest, by over 2 eV, so levels may lie further from one edge or both than is given, and one just inside the true gap may be missed."]}, "run_times": {"this_property": ["Our DFT code, r²SCAN single point (4 atoms, 256 k-points): 4 s on 4 vCPUs (Intel Xeon).", "Our DFT code, HSE06 single point with band energies (4 atoms, 256 k-points, bands at 5 k-points): 23 s on 16 vCPUs (AMD EPYC).", "Our DFT code, r²SCAN single point with band energies (4 atoms, 500 k-points, bands at 4 k-points): 5 s on 4 vCPUs (AMD EPYC).", "Our DFT code, r²SCAN DFPT Γ-point phonons, permittivity and Born charges with their ground state (4 atoms, 400 k-points, further k-points of its own for the field's response): 13 s on 4 vCPUs (AMD EPYC).", "pydefect, finite-size charge corrections, 13 runs: 2 to 5 s each on 4 vCPUs, summing to 39 s.", "Its runs, timed or not, include those on the perfect crystal, and the semilocal search for the defect's structures."]}}